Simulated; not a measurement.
{"formula": "K2CuNbSe4", "space_group": "Fddd", "property": "orbital make-up of the electronic states", "method": {"name": "r²SCAN+rVV10, with Löwdin's projections of the states", "program": "our DFT code", "known_error": "In our tests on 61 crystals, our DFT code and VASP agreed within 0.05 eV on a centre and 1 point on a share nine times in ten, but another choice of orbitals often changes a share by 10 to 60% of itself, and typically moves a centre by 0.1 eV, or by 0.3 for an early metal's d and 0.7 for a metal's p."}, "notes": ["Our DFT code projects the states on free atoms' orbitals, made orthogonal by Löwdin's method, and our own script averages over energy, so counts and shares are approximate.", "A shell's centre is the mean energy of the middle 80% of its filled states, over all its element's atoms, and its marks are the means around their 10% and 90% points. Its count includes its share of the bonds, so a formally empty shell has one too.", "Energies are from the valence-band top, and states are counted down to −12 eV, or −17 for K 3p, Nb 4d and Se 4p. A shell may have gaps between its marks, so its centre is a mean and needn't be a level. Weight in a distant band can pull a mark far out, and the centre too.", "The shares of the highest filled and the lowest empty state are means over any states that are degenerate with them. Those within 0.3 eV can differ, since a flatter band nearby can outweigh that state.", "The rest of the states lies in shells that aren't named, such as most elements' outer s, or in no orbital, as between the atoms. Most metals' empty p shells aren't projected on, so their neighbours' counts and shares take in part of that weight.", "These states are calculated without spin–orbit coupling, which would split Se 4p.", "The remaining notes are on the crystal's structure and ground state.", "r²SCAN+rVV10 puts Cu's and Ag's filled d levels too high, so such a compound's gap is typically 0.6 to 1.1 eV too narrow, and can close."], "values": {"filled_shells": {"K 3p": {"electrons_per_atom": 6.0, "centre_eV": -13.71, "lower_mark_eV": -13.8, "upper_mark_eV": -13.6}, "Cu 3d": {"electrons_per_atom": 9.7, "centre_eV": -1.91, "lower_mark_eV": -3.2, "upper_mark_eV": -0.5}, "Nb 4d": {"electrons_per_atom": 4.1, "centre_eV": null, "lower_mark_eV": null, "upper_mark_eV": -1.1}, "Se 4p": {"electrons_per_atom": 4.7, "centre_eV": -2.23, "lower_mark_eV": -3.7, "upper_mark_eV": -0.4}}, "shares_within_0.3_eV_of_the_valence_band_top_percent": {"Se 4p": 69, "Cu 3d": 26, "Nb 4d": 2, "the rest": 3}, "shares_within_0.3_eV_of_the_conduction_band_bottom_percent": {"Nb 4d": 58, "Se 4p": 28, "Cu 3d": 2, "the rest": 11}, "shares_of_the_highest_filled_state_percent": {"Se 4p": 72, "Cu 3d": 25, "Nb 4d": 1, "the rest": 2}, "shares_of_the_lowest_empty_state_percent": {"Nb 4d": 65, "Se 4p": 24, "Cu 3d": 1, "the rest": 9}}, "structure": {"origin_choice": 2, "cell": {"a": 5.709, "b": 13.387, "c": 23.793}, "sites": [["K", "16g", 0.125, 0.125, 0.4451], ["Cu", "8a", 0.125, 0.125, 0.125], ["Nb", "8b", 0.125, 0.125, 0.625], ["Se", "32h", 0.1213, 0.2707, 0.9327]], "relaxed_in": "r²SCAN+rVV10", "starting_structure": "a calculated one from the Materials Project"}, "ground_state": {"method": "r²SCAN+rVV10", "program": "our DFT code", "energy_above_hull_meV_per_atom": 0, "magnetic_order": "none"}, "notes_on_the_results": {"notes": ["Part of Nb 4d lies far down, among the s bands, which pull its lower mark down to −7.5 eV, and can pull its centre too, which comes out at −2.66 eV, so neither is given as a value.", "The highest energy at which K 3p holds most of the states is −13.60 eV, and the next band begins 0.55 eV above that."]}, "run_times": {"this_property": ["Our DFT code, r²SCAN+rVV10 single point with density of states (16 atoms, 5×5×5 k-mesh, 11×11×11 k-mesh for the density of states): 82 s on 16 vCPUs (AMD EPYC)."]}}